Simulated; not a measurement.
{"formula": "Ag2HgNpO6", "space_group": "P-1", "property": "magnetic ground state among collinear orders", "method": {"name": "r²SCAN", "program": "dft", "known_error": "On insulators without a U in our tests, it told rightly whether a magnet has a net moment or is an antiferromagnet in 124 of 135, missed measured ordered moments by 0.4 μB on average, and gave an order to 9 of 22 that really have none."}, "notes": ["The moments are spins alone, and a site's is that within a sphere whose radius is about 0.4 of its atom's shortest bond.", "A label such as O1 counts that element's sites, in the structure's order.", "The values with spin–orbit coupling rest on a further run, with no atom moved and the spins started along c. All the others leave it out."], "caution": "Some of these results are doubtful; see the notes after them.", "structure": {"cell": {"a": 5.451, "b": 5.774, "c": 6.247, "alpha": 112.01, "beta": 111.75, "gamma": 100.57}, "sites": [["Ag", "2i", 0.2165, 0.8011, 0.5211], ["Hg", "1a", 0, 0, 0], ["Np", "1e", 0.5, 0.5, 0], ["O", "2i", 0.0898, 0.1016, 0.7591], ["O", "2i", 0.298, 0.6649, 0.8208], ["O", "2i", 0.3943, 0.6354, 0.2651]], "relaxed_in": "r²SCAN", "starting_structure": "a calculated one from the Alexandria database"}, "values": {"magnetic_order": "antiferromagnetic", "kind_of_order_is_decided_in_this_method": true, "net_moment_μB_per_formula_unit": 0.0, "site_moments_μB": {"Ag": [0.2, -0.2], "Np": [0.09, -0.09], "O1": [0.16, -0.16]}, "with_spin_orbit": {"sizes_of_spin_moments_μB": {"Ag": 0.19, "O": {"from": 0.01, "to": 0.15}}}, "without_it_on_the_same_k_points": {"sizes_of_spin_moments_μB": {"Ag": 0.2, "O": {"from": 0.01, "to": 0.16}}}, "list_of_orders": [{"order": "the ground state's order (spins opposed in all of the Ag–Ag pairs at 3.65 Å, all at 3.68 Å and all at 4.90 Å)", "energy_meV_per_magnetic_atom": -8.8}, {"order": "spins opposed in none of the Ag–Ag pairs at 3.65 Å, all at 3.68 Å and all at 4.90 Å", "energy_meV_per_magnetic_atom": -7.2}, {"order": "spins opposed in none of the Ag–Ag pairs at 3.65 Å, none at 3.68 Å and all at 4.90 Å", "energy_meV_per_magnetic_atom": -4.9}, {"order": "spins opposed in all of the Ag–Ag pairs at 3.65 Å, none at 3.68 Å and all at 4.90 Å", "energy_meV_per_magnetic_atom": -3.9}, {"order": "parallel spins", "energy_meV_per_magnetic_atom": 0}]}, "ground_state": {"method": "r²SCAN", "program": "dft", "energy_above_hull_meV_per_atom": 58}, "notes_on_the_results": {"notes": ["By their coarse meshes of k-points, the list's energies can be several meV off.", "Spins are parallel out to 3.59 Å, and opposed in all of the Ag–Ag pairs at 3.65 Å and in all at 3.68 Å. The spins form alternating (110) layers, 2.9 Å apart.", "This is the lowest state found from 17 collinear starts. The list's distances and energies, per Ag, are from rougher runs with fewer k-points, on the structure relaxed from parallel spins. With the full k-points, and relaxed only where that promised a gain, this state lies 8.6 meV per Ag below parallel spins. Relaxing this order promised next to no gain, so its structure is the one to which the parallel start relaxed. The list leaves out further states, from −2.0 up.", "In r²SCAN, a gap as narrow as this crystal's is often half the real one, or less."]}}